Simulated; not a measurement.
{"formula": "BaRh2", "space_group": "Fd-3m", "property": "magnetic ordering temperature, exchange couplings and magnons", "method": {"name": "r²SCAN linear response, with a classical Monte Carlo", "program": "The DFT code and UppASD 6.0.2"}, "notes": ["The spins are turned slightly, with all the electrons free to relax, and the energy is mapped on E = −Σ J e·e over pairs of unit vectors, so a positive J favours parallel spins.", "The Curie–Weiss temperature is much rougher than an ordering temperature, and can have the wrong sign where couplings compete.", "A coupling's neighbours are the number of such pairs that an atom of its first site has, on average."], "caution": "Some of these results are doubtful; see the notes after them.", "structure": {"origin_choice": 2, "cell": {"a": 7.859}, "sites": [["Ba", "8a", 0.125, 0.125, 0.125], ["Rh", "16d", 0.5, 0.5, 0.5]], "relaxed_in": "r²SCAN", "starting_structure": "a calculated one from the Materials Project"}, "values": {"curie_temperature_K": 98, "mean_field_temperature_K": 110, "curie_weiss_temperature_K": 110, "model_keeps_the_order": true, "magnon_bandwidth_meV": 282, "spin_wave_stiffness_meV_Å2": 1040, "exchange_stiffness_pJ_per_m": 3.6, "mean_spins_with_what_they_induce_μB": {"Rh": 0.27}, "chief_couplings": [{"pair": "Rh–Rh", "distance_Å": 2.78, "neighbours": 6, "J_meV": 2.33}, {"pair": "Rh–Rh", "distance_Å": 4.81, "neighbours": 12, "J_meV": -0.26}, {"pair": "Rh–Rh", "distance_Å": 5.56, "neighbours": 6, "J_meV": 1.24}, {"pair": "Rh–Rh", "distance_Å": 5.56, "neighbours": 6, "J_meV": 0.57}, {"pair": "Rh–Rh", "distance_Å": 7.35, "neighbours": 24, "J_meV": 0.07}, {"pair": "Rh–Rh", "distance_Å": 7.86, "neighbours": 6, "J_meV": 0.13}, {"pair": "Rh–Rh", "distance_Å": 8.34, "neighbours": 6, "J_meV": 0.69}, {"pair": "Rh–Rh", "distance_Å": 8.34, "neighbours": 12, "J_meV": -0.03}, {"pair": "Rh–Rh", "distance_Å": 13.89, "neighbours": 6, "J_meV": -0.13}, {"pair": "Rh–Rh", "distance_Å": 13.89, "neighbours": 36, "J_meV": 0.0}]}, "ground_state": {"method": "r²SCAN", "program": "dft", "energy_above_hull_meV_per_atom": null, "magnetic_order": "ferromagnetic"}, "notes_on_the_results": {"notes": ["In this calculation it is a metal.", "All of one atom's couplings add up to: Rh +28.5 meV. The model fades them out between 12 and 24 Å, and each sum is of the faded ones, though the chief couplings are given whole.", "In the model this order is stable against every small turn, so no spiral, canting or other order lies lower.", "Moments this small change their size as they turn, which the model leaves out, so the temperatures may be wrong by a factor of two or more.", "The magnons are from linear spin-wave theory without anisotropy. The higher magnons would be broadened by the electrons' spin flips. The model holds these small moments at a fixed size, so its magnons may be far off.", "The response is on a k-mesh of 729 points, with a smearing of 0.1 eV.", "A metal's distant couplings converge slowly. In our test on 142 metals of up to 16 atoms, by the force theorem, a k-mesh 1.5 times as fine, with the couplings faded out by 36 Å, changed the mean-field temperature by a median 1%. It changed those stiffnesses and magnon speeds that we would give as values by a median 3%, and one in ten by over 14%, and it reversed the order's stability against small turns in 9 of the metals.", "The remaining notes are on the crystal's structure and ground state.", "DFT often gives a metal weak moments that the real one lacks, so this one's may not be real."]}, "run_times": {"this_property": ["r²SCAN single point (6 atoms, 5×5×5 k-mesh, spin-polarised, light settings): 6 s on 4 vCPUs (AMD EPYC).", "r²SCAN single point with exchange couplings (6 atoms, 9×9×9 k-mesh, spin-polarised): 13 min on 4 vCPUs (Intel Xeon).", "UppASD, classical Heisenberg Monte Carlo temperature scan with the model's ground state and spin waves (4 spins and 3,772 couplings per cell, supercells of some thousands of spins): 6.0 min on 4 vCPUs (AMD EPYC).", "Together these used 76 vCPU-minutes."]}}